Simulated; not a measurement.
{"formula": "C12H10MgO5S", "space_group": "C2/c", "property": "effective masses", "method": {"name": "r²SCAN+rVV10 without spin–orbit coupling or phonons, as the bare bands' conductivity masses, averaged over each edge's carriers at 300 K", "program": "The DFT code and BoltzTraP2 26.3.1"}, "notes": ["A carrier's mass is the harmonic mean over directions.", "The distance to the next band is the least at one k-point, among the states within 0.1 eV of the edge.", "Coordinates of k are in the reciprocal axes of the conventional cell.", "The remaining notes are on the crystal's structure and ground state.", "The gap in r²SCAN+rVV10 is typically 20 to 30% too narrow, by our tests."], "caution": "Some of these results are doubtful; see the notes after them.", "values": {"electron_mass_mₑ": 3.4, "electron_masses_by_direction_mₑ": {"normal to the bc plane": 1.7, "along b": 5.6, "along c": 8.1}, "electron_mass_within_layers_mₑ": 2.8, "electron_density_of_states_mass_mₑ": 4.7, "effective_density_of_conduction_states_at_300_K_per_cm3": 2.6e+20, "conduction_bottom_at": "near k = (0.23, 0.06, −0.37)", "distance_to_the_next_conduction_band_eV": 0.03, "hole_mass_mₑ": 3.4, "hole_masses_by_direction_mₑ": {"at 8° from the normal to the bc plane": 1.5, "along b": 5.8, "at 8° from c": 25}, "hole_mass_within_layers_mₑ": 2.8, "hole_density_of_states_mass_mₑ": 4.4, "effective_density_of_valence_states_at_300_K_per_cm3": 2.3e+20, "valence_top_at": "zone-boundary point k = (0, 1, 0)", "distance_to_the_next_valence_band_eV": 0.03}, "structure": {"cell": {"a": 12.557, "b": 18.567, "c": 5.943, "beta": 113.77}, "sites": [["Mg", "4e", 0, 0.0246, 0.25], ["H", "8f", 0.0173, 0.1642, 0.1398], ["H", "8f", 0.0685, 0.3651, 0.4327], ["H", "8f", 0.1364, 0.1075, 0.7157], ["H", "8f", 0.1946, 0.3123, 0.1996], ["H", "8f", 0.2361, 0.4464, 0.5176], ["C", "8f", 0.1206, 0.335, 0.8118], ["C", "8f", 0.1325, 0.3721, 0.6192], ["C", "8f", 0.1893, 0.0739, 0.0919], ["C", "8f", 0.2024, 0.1124, 0.9011], ["C", "8f", 0.2033, 0.3427, 0.0522], ["C", "8f", 0.2264, 0.4174, 0.6665], ["O", "4e", 0, 0.1319, 0.25], ["O", "8f", 0.0213, 0.2396, 0.9747], ["O", "8f", 0.0985, 0.0308, 0.0469], ["S", "4e", 0, 0.721, 0.25]], "relaxed_in": "r²SCAN+rVV10", "starting_structure": "a measured one from the Crystallography Open Database"}, "ground_state": {"method": "r²SCAN+rVV10", "program": "dft", "energy_above_hull_meV_per_atom": 212, "magnetic_order": "none"}, "notes_on_the_results": {"on_the_method": {"known_error": "We have no test on bands as narrow as its electrons' and holes', whose masses depend strongly on the functional, and whose real carriers often hop as small polarons."}}, "run_times": {"this_property": ["r²SCAN+rVV10 single point with band energies, 7 runs (58 atoms, 16 k-points): from 14 s (bands at 1 k-point) to 81 s (bands at 220 k-points) on 16 vCPUs, summing to 5.3 min.", "BoltzTraP2, band interpolation and Boltzmann transport (58 atoms, 6 bands, 484 irreducible k-points): 11 s on 4 vCPUs (Intel Xeon).", "Together these used 85 vCPU-minutes."]}}